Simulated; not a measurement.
{"formula": "ScMoCr4", "space_group": "F-43m", "property": "orbital make-up of the electronic states", "method": {"name": "r²SCAN, with Löwdin's projections of the states", "program": "our DFT code", "known_error": "In our tests on 61 crystals, our DFT code and VASP agreed within 0.05 eV on a centre and 1 point on a share nine times in ten, but another choice of orbitals often changes a share by 10 to 60% of itself, and typically moves a centre by 0.1 eV, or by 0.3 for an early metal's d and 0.7 for a metal's p."}, "notes": ["Our DFT code projects the states on free atoms' orbitals, made orthogonal by Löwdin's method, and our own script averages over energy, so counts and shares are approximate.", "A shell's centre is the mean energy of the middle 80% of its filled states, over all its element's atoms, and its marks are the means around their 10% and 90% points. Its count includes its share of the bonds, so a formally empty shell has one too.", "Energies are from the Fermi level, and states are counted down to −17 eV. A shell may have gaps between its marks, so its centre is a mean and needn't be a level. Weight in a distant band can pull a mark far out, and the centre too.", "Densities of states are of both spins, and are converged to about 5%, except beside narrow peaks and in dips. Those at the Fermi level are averaged over about 0.1 eV, so beside a steep edge they take in its tail.", "The rest of the states lies in shells that aren't named, such as most elements' outer s, or in no orbital, as between the atoms. Most metals' empty p shells aren't projected on, so their neighbours' counts and shares take in part of that weight.", "The d shell of Sc is wide enough to take in part of the neighbours' states, so its weight in the filled states and at the Fermi level can be too high.", "The remaining notes are on the crystal's structure and ground state.", "r²SCAN puts the magnetic metals Cr, Fe and Co too low in energy beside many of their compounds, so one that has been made can seem unstable, most of all where that element is among its competing phases."], "values": {"filled_shells": {"Sc 3d": {"electrons_per_atom": 1.8, "centre_eV": -1.97, "lower_mark_eV": -3.9, "upper_mark_eV": -0.7}, "Mo 4d": {"electrons_per_atom": 5.2, "centre_eV": -2.25, "lower_mark_eV": -3.8, "upper_mark_eV": -1.0}, "Cr 3d": {"electrons_per_atom": 5.2, "centre_eV": -1.99, "lower_mark_eV": -3.6, "upper_mark_eV": -0.8}}, "states_at_the_fermi_level_per_eV_per_atom": 0.58, "mean_states_per_eV_per_atom_in_ranges_from_the_fermi_level": {"−1.5 to 0 eV": 1.16, "−0.3 to 0 eV": 0.52, "0 to 0.3 eV": 0.7, "0 to 1.5 eV": 1.25}, "shares_at_the_fermi_level_percent": {"Cr 3d": 72, "Mo 4d": 11, "Sc 3d": 8, "the rest": 9}, "states_at_the_fermi_level_per_eV_per_atom_of_its_element": {"Sc 3d": 0.26, "Mo 4d": 0.39, "Cr 3d": 0.62}}, "structure": {"cell": {"a": 6.891}, "sites": [["Sc", "4a", 0, 0, 0], ["Mo", "4c", 0.25, 0.25, 0.25], ["Cr", "16e", 0.6247, 0.6247, 0.6247]], "relaxed_in": "r²SCAN", "starting_structure": "a calculated one from the Alexandria database"}, "ground_state": {"method": "r²SCAN", "program": "our DFT code", "energy_above_hull_meV_per_atom": 254, "magnetic_order": "none"}, "notes_on_the_results": {"notes": ["Within 1.5 eV of the Fermi level the density of states, per eV and atom and averaged over about 0.1 eV, is highest (2.34) at the lower end of that range. Within 1.5 eV of the Fermi level it is lowest (0.27) at −0.60 eV."]}, "run_times": {"this_property": ["Our DFT code, r²SCAN single point with density of states (6 atoms, 9×9×9 k-mesh, 17×17×17 k-mesh for the density of states): 32 s on 4 vCPUs (AMD EPYC)."]}}